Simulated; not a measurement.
{"formula": "K3Li2AlF9", "space_group": "P-3m1", "property": "magnetic ground state among collinear orders", "method": {"name": "r²SCAN", "program": "dft", "known_error": "On oxides and halides that come out as metals without a U in our tests, it told rightly whether a magnet has a net moment or is an antiferromagnet in 25 of 44, and gave moments to 32 of 38 that have no magnetic order. Its competing phases and elements may have used any of our builds. Put on one zero, their energies agreed within 0.13 meV per atom in nine of ten, but about one magnetic run in fifty ended in another state."}, "notes": ["The moments are spins alone, and a site's is that within a sphere whose radius is about 0.4 of its atom's shortest bond.", "A label such as F1 counts that element's sites, in the structure's order.", "r²SCAN can give a metal moments that are too large, or that the real one lacks, and can choose the wrong order."], "caution": "Some of these results are doubtful; see the notes after them.", "structure": {"cell": {"a": 5.474, "c": 6.961}, "sites": [["K", "1a", 0, 0, 0], ["K", "2d", "1/3", "2/3", 0.3251], ["Li", "2d", "1/3", "2/3", 0.808], ["Al", "1b", 0, 0, 0.5], ["F", "3e", 0.5, 0, 0], ["F", "6i", 0.1562, 0.8438, 0.6506]], "relaxed_in": "r²SCAN", "starting_structure": "a calculated one from the Alexandria database"}, "values": {"magnetic_order": "ferromagnetic", "kind_of_order_is_decided_in_this_method": false, "net_moment_μB_per_formula_unit": 1.0, "magnetisation_T": 0.065, "site_moments_μB": {"F1": 0.33}, "spin_polarisation_at_fermi_level_percent": -100, "whole_band_gap_of_the_insulating_spin_eV": 9.14, "list_of_orders": [{"order": "parallel spins", "energy_meV_per_magnetic_atom": 0}, {"order": "spins opposed in none of the F1–F1 pairs at 2.74 Å and all at 6.96 Å", "energy_meV_per_magnetic_atom": 0.0}, {"order": "spins opposed in 1/3 of the F1–F1 pairs at 2.74 Å and none at 6.96 Å", "energy_meV_per_magnetic_atom": 32}, {"order": "spins opposed in 1/3 of the F1–F1 pairs at 2.74 Å and all at 6.96 Å", "energy_meV_per_magnetic_atom": 32}]}, "ground_state": {"method": "r²SCAN", "program": "dft", "energy_above_hull_meV_per_atom": 26}, "notes_on_the_results": {"notes": ["By their coarse meshes of k-points, the list's energies can be several meV off.", "The polarisation is averaged over about 0.1 eV, and is negative since it favours the minority spin.", "The magnetic order is undecided, since the lowest states are too close to rank with confidence. One of them has opposed spins and no net moment, and the values are for another.", "This is the lowest state found from eight collinear starts. The list's distances and energies, per magnetic atom, are from rougher runs with fewer k-points, on the structure relaxed from parallel spins. With the full k-points, and relaxed only where that promised a gain, the best other state lies within 0.1 meV per magnetic atom of it. The list leaves out further states, from +56 up. The atoms that count as magnetic here are 1/3 of the F.", "The ground state's Fermi level lies about 0.2 eV below a gap of about 8.6 eV, with 1 hole between them for every 15 atoms. It is a half-metal, with its gap in the majority spin. The crystal's carriers and moments are those of holes in its anions' p bands. A functional without exact exchange spreads such holes too far, and so can a hybrid on the same symmetric structure. A real crystal would probably trap them, on single anions or in bonds between two, and not be a magnetic metal."]}}